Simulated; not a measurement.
{"formula": "RuSbS", "space_group": "P2_1/c", "property": "quasiparticle band gap", "method": {"name": "G₀W₀ from r²SCAN, without phonons or spin–orbit coupling, but for the values that name the coupling", "program": "dft", "known_error": "In our tests on nine compounds of Fe, Co, Ni, Ru or Pt without moments, whose gaps are under 3 eV, G₀W₀ from r²SCAN missed the measured gap by 0.25 eV on average, and was usually too wide."}, "notes": ["For the gap with spin–orbit coupling, each band edge is moved as the coupling moves it in r²SCAN.", "The DFT code gives the quasiparticle levels, and our own scripts extrapolate them in plane waves and k-points and interpolate them onto a denser mesh of k-points.", "Coordinates of k are in the reciprocal axes of the conventional cell."], "structure": {"cell": {"a": 6.221, "b": 6.158, "c": 6.232, "beta": 111.59}, "sites": [["Ru", "4e", 0.204, 0.0124, 0.1974], ["Sb", "4e", 0.3506, 0.6287, 0.1291], ["S", "4e", 0.1471, 0.1321, 0.8204]], "relaxed_in": "r²SCAN", "starting_structure": "a calculated one from the Materials Project"}, "values": {"band_gap_eV": 1.33, "gap_type": "indirect", "valence_top_at": "zone-boundary point k = (0.5, 0, 0)", "conduction_bottom_at": "Γ", "least_direct_gap_eV": 1.5, "least_direct_gap_at": "near k = (0.1, 0.34, 0.16)", "numerical_error_eV": 0.06, "quasiparticle_weight_at_valence_top": 0.75, "quasiparticle_weight_at_conduction_bottom": 0.73, "gap_between_the_same_states_in_r²SCAN_eV": 1.06, "gap_between_the_same_states_with_bare_exchange_eV": 6.4, "band_gap_with_spin_orbit_eV": 1.32, "least_direct_gap_with_spin_orbit_eV": 1.43}, "ground_state": {"method": "r²SCAN", "program": "dft", "energy_above_hull_meV_per_atom": 0, "band_gap_eV": 1.05, "band_gap_with_spin_orbit_eV": 1.05, "magnetic_order": "none"}, "notes_on_the_results": {"notes": ["On 32 k-points, with the screening and the empty bands cut off at 100 eV, G₀W₀'s gap is an unconverged 1.41 eV. Extrapolating the mesh, from 16 and 32 points, changes that by −0.02 eV. Extrapolating the basis, by runs with harder PAW files and cutoffs of up to 260 eV on a coarser mesh, and by a remainder that is fitted to higher cutoffs in small cells, changes it by −0.06 eV. The numerical error is about ±0.06 eV, mostly from the basis.", "Spin–orbit coupling changes r²SCAN's gap by under 0.02 eV."]}, "run_times": {"this_property": ["G₀W₀@r²SCAN quasiparticle energies with their ground state, 4 runs (12 atoms): from 14 s (4 k-points, 578 bands, 100 eV screening cutoff) to 46 s (4 k-points, 1,154 bands, 165 eV screening cutoff) on 4 vCPUs (AMD EPYC), summing to 2.0 min.", "G₀W₀@r²SCAN quasiparticle energies with their ground state, 2 runs (12 atoms): 25 s (32 k-points, 578 bands, 100 eV screening cutoff) and 58 s (4 k-points, 2,199 bands, 260 eV screening cutoff) on 16 vCPUs (AMD EPYC).", "r²SCAN single point with band energies, 2 runs (12 atoms, 40 k-points): 8 s (bands at 8 k-points) and 10 s (bands at 1 k-point) on 4 vCPUs (AMD EPYC).", "r²SCAN+SOC single point with band energies (12 atoms, 40 k-points, with a search for the band edges over many further k-points): 15 s on 16 vCPUs (AMD EPYC).", "Together these used 35 vCPU-minutes."]}}